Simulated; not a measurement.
{"molecule": "Ni(EtCp)H", "what": "The cross section and rate for the ionisation of (ethylcyclopentadienyl)hydridonickel by electrons, with its polarisability, in the gas", "formula": "C7H10Ni", "ligands": {"EtCp": "ethylcyclopentadienyl"}, "about": "Each species is calculated as one molecule in vacuum, in its lowest form found. Molecules are chosen to fill series, and some have never been made.", "series": ["The ions of M(EtCp)H, in the gas", "The ions of NiHX, in the gas", "The ions of Ni(EtCp)X, in the gas", "The ions of Ni(EtCp)₂₋ₙHₙ, in the gas"], "method": {"structure": "The lowest form found of the neutral, a triplet, from starts that the learned potential OrbMol-v2 proposed. It was relaxed in ωB97X-D3(BJ), in PySCF.", "cross_section": "The binary-encounter-Bethe (BEB) model of Kim and Rudd (Phys. Rev. A 50, 3954), a formula with no fitted constant, on the binding and kinetic energies of Hartree–Fock orbitals from PySCF 2.15.1. Those are in def2-TZVP. The level with the largest share (92%) of the orbital that ωB97X-D3(BJ)'s ion lacks is moved to ωB97M-V's vertical ionisation energy, as is any that lies above that, and the others keep Hartree–Fock's energies, which are often too deep. The rates depend strongly on those levels, so they're rougher than the peak. It's the total over all the ions that a collision gives, but leaves out excitation followed by autoionisation. Orbitals of like energies are listed together. Atoms beyond Ne have that basis uncontracted, and SBKJC core potentials, after Huo and Kim (Chem. Phys. Lett. 319, 576). Ionisation from those cores is left out.", "on_G₀W₀'s_levels": "The same sum, on ωB97X-D3(BJ)'s orbitals in that basis, with their binding energies from PySCF's G₀W₀ (density-fitted, by analytic continuation), and with no level moved. Each estimates a band of the photoelectron spectrum, without spin–orbit coupling, though beyond about 20 eV a real band often breaks up into satellites. Levels that DFT puts deeper than 40 eV only keep DFT's energies, and are marked so. A level's make-up is Löwdin's, in the free atoms' orbitals. Each spin has levels of its own, which only roughly stand for the ion's multiplets.", "dipole_and_polarisability": "ωB97M-V without its VV10 term, in PySCF, with all electrons in x2c-TZVPPall and diffuse functions. The polarisability is the electronic part alone, from the dipole in small static fields."}, "checks_against_measurements": ["On 1 measured peak cross section of a transition metal's compound, BEB on Hartree–Fock's levels is off by 0.30 Å² (2.0%), but that is too few to judge. BEB on G₀W₀'s levels is off by 9.7%.", "The rates, and the cross sections away from the peak, aren't checked.", "On 23 measured first photoelectron bands of transition metals' compounds (mostly closed shells), G₀W₀ is off by a mean of 0.25 eV (2.6%) and at most 0.7 eV, which passes the limit of 5% that was set beforehand. Their deeper levels aren't checked.", "On 16 measured polarisabilities (of hydrides, halides, three metallocenes and OsO4), ωB97M-V is off by a mean of 0.31 Å³ (3.6%), which passes the limit of 6% that was set beforehand, as do its trends. It had no case like this one, so this counts as unchecked."], "doubts": ["Some of these results are doubtful; see the notes after them."], "vertical_ionisation_energy_eV": {"ωB97M-V": 8.06, "PBE0-D3(BJ)": 7.96, "r²SCAN-D4": 7.71, "B2GP-PLYP-D3(BJ)": 8.28, "CCSD(T)": 8.05}, "Hartree–Fock_orbitals_[binding_eV,kinetic_eV,electrons]": [[8.5, 36.6, 1, "moved to the ionisation energy"], [8.7, 34.8, 1], [8.9, 35.0, 1], [9.4, 34.5, 1], [10.3, 20.3, 1], [11.1, 23.5, 1], [13.2, 34.1, 4], [13.6, 34.5, 2], [14.5, 38.0, 2], [15.0, 37.7, 4], [15.0, 46.9, 1], [15.2, 32.2, 1], [15.7, 69.7, 1], [15.8, 33.5, 1], [16.4, 196.3, 2], [16.7, 76.9, 1], [16.8, 26.4, 1], [17.0, 149.8, 1], [18.0, 130.9, 1], [18.4, 201.1, 1], [18.4, 228.5, 1], [18.8, 51.1, 1], [19.3, 136.5, 1], [19.9, 41.5, 1], [20.0, 100.9, 1], [20.3, 180.9, 1], [20.3, 205.4, 1], [20.4, 37.7, 1], [20.6, 105.5, 1], [23.1, 37.7, 2], [26.1, 41.7, 3], [26.4, 44.6, 1], [28.6, 36.8, 2], [32.4, 38.0, 2], [86.0, 125.7, 3], [92.9, 127.6, 3], [132.6, 66.3, 1], [138.4, 66.9, 1], [305.7, 435.9, 14]], "BEB_cross_section_Å²": {"10 eV": 0.448, "12 eV": 1.33, "15 eV": 2.96, "20 eV": 6.65, "30 eV": 12.2, "50 eV": 17.1, "70 eV": 18.3, "100 eV": 18.0, "200 eV": 14.8, "500 eV": 9.0, "1000 eV": 5.57}, "its_peak": {"eV": 78, "Å²": 18.4}, "BEB_rate_coefficient_for_Maxwellian_electrons_m³_per_s": {"kT = 2 eV": {"value": 6.8e-16, "with_the_methods'_highest_and_lowest_ionisation_energies": [6.5e-16, 7.3e-16]}, "kT = 3 eV": {"value": 4.5e-15, "with_the_methods'_highest_and_lowest_ionisation_energies": [4.4e-15, 4.7e-15]}, "kT = 5 eV": {"value": 2.6e-14, "with_the_methods'_highest_and_lowest_ionisation_energies": [2.6e-14, 2.6e-14]}, "kT = 10 eV": {"value": 1.3e-13, "with_the_methods'_highest_and_lowest_ionisation_energies": [1.3e-13, 1.3e-13]}}, "on_G₀W₀'s_levels": {"G₀W₀_levels_[binding_eV,kinetic_eV,electrons,make-up]": [[8.1, 56.6, 1, "69% C 2p"], [8.5, 53.7, 1, "91% C 2p"], [8.9, 40.2, 1, "67% C 2p"], [9.3, 64.0, 1, "78% C 2p, 20% Ni 3d"], [9.6, 30.4, 1, "52% H 1s, 23% C 2p"], [9.8, 219.7, 2, "92% Ni 3d"], [10.0, 76.7, 1, "43% H 1s, 30% Ni 3d"], [10.8, 192.0, 1, "77% Ni 3d"], [11.2, 200.0, 1, "79% Ni 3d"], [11.7, 113.8, 1, "42% C 2p, 38% Ni 3d"], [11.8, 199.9, 1, "79% Ni 3d"], [11.9, 120.0, 1, "42% Ni 3d, 34% C 2p"], [12.0, 97.0, 1, "47% C 2p, 30% Ni 3d"], [12.3, 40.0, 1, "63% C 2p, 32% H 1s"], [12.4, 44.2, 1, "63% C 2p, 29% H 1s"], [12.4, 76.4, 1, "61% C 2p, 20% Ni 3d"], [12.6, 126.0, 1, "44% C 2p, 40% Ni 3d"], [12.8, 38.5, 1, "70% C 2p, 23% H 1s"], [13.1, 68.5, 1, "64% C 2p"], [13.3, 75.4, 1, "57% C 2p, 20% Ni 3d"], [13.4, 37.4, 1, "76% C 2p, 20% H 1s"], [13.8, 74.8, 1, "57% C 2p, 22% Ni 3d"], [13.8, 130.4, 1, "49% Ni 3d, 35% C 2p"], [13.9, 35.4, 3, "74% C 2p"], [14.0, 56.4, 1, "67% C 2p"], [14.6, 63.0, 1, "58% C 2p"], [14.7, 32.2, 1, "70% C 2p, 21% H 1s"], [15.5, 25.5, 2, "71% C 2p, 22% H 1s"], [17.0, 35.5, 2, "60% C 2p, 20% H 1s"], [17.9, 33.5, 2, "52% C 2p, 26% H 1s"], [18.3, 36.8, 2, "50% C 2p, 24% C 2s"], [20.5, 37.0, 2, "38% C 2s, 32% C 2p"], [22.6, 42.1, 4, "54% C 2s, 29% C 2p"], [24.8, 37.4, 2, "60% C 2s, 20% C 2p"], [27.4, 38.6, 2, "64% C 2s, 25% C 2p"], [73.8, 125.3, 3, "100% Ni 3p", "DFT's"], [76.3, 126.4, 3, "100% Ni 3p", "DFT's"], [114.9, 66.0, 1, "98% Ni 3s", "DFT's"], [117.2, 66.4, 1, "98% Ni 3s", "DFT's"], [279.9, 435.5, 14, "99% C 1s", "DFT's"]], "BEB_cross_section_Å²": {"10 eV": 0.389, "12 eV": 1.26, "15 eV": 3.28, "20 eV": 7.38, "30 eV": 13.6, "50 eV": 19.1, "70 eV": 20.6, "100 eV": 20.5, "200 eV": 17.1, "500 eV": 10.6, "1000 eV": 6.57}, "its_peak": {"eV": 82, "Å²": 20.7}, "BEB_rate_coefficient_for_Maxwellian_electrons_m³_per_s": {"kT = 2 eV": 6.8e-16, "kT = 3 eV": 4.8e-15, "kT = 5 eV": 2.8e-14, "kT = 10 eV": 1.4e-13}, "agreement": "Its first level, at 8.12 eV, is 1% above ωB97M-V's vertical ionisation energy. Its peak is 13% above that on Hartree–Fock's levels, and its rate at kT = 3 eV is 5% above theirs."}, "in_ωB97M-V": {"dipole_moment_D": 1.75, "mean_polarisability_Å³": 15.6}, "atoms_in_ωB97X-D3(BJ)_Å": "Ni 0.000 0.000 0.000; C 0.506 0.767 1.964; C 1.618 0.013 1.484; C 2.195 -1.216 2.135; C 2.782 -2.228 1.152; C 2.055 0.633 0.277; C 1.234 1.776 0.030; C 0.277 1.859 1.074; H -0.071 0.536 2.860; H 1.404 -1.693 2.736; H 2.974 -0.897 2.851; H 3.628 -1.801 0.591; H 2.019 -2.549 0.425; H 3.153 -3.118 1.683; H 2.873 0.290 -0.357; H 1.320 2.454 -0.819; H -0.506 2.612 1.170; H -0.465 -1.437 -0.304", "notes_on_the_results": {"doubts": ["In ωB97M-V, Ni(EtCp)H⁺ at the neutral's structure is a mixture of spins (⟨S²⟩ is 1.13, against 0.75 for a pure doublet), and no energy is corrected for that."]}, "run_times": ["ωB97X-D3(BJ) relaxations of a neutral species, with its vibrations, and its single points in four functionals and with spin–orbit coupling, and its ions at that structure, its Hartree–Fock orbitals and its dipole in small fields, in PySCF (18 atoms): 1,707 s on 8 vCPUs (AMD EPYC).", "ωB97X-D3(BJ) single points of a neutral and its cation, with the neutral's Hartree–Fock orbitals and G0W0 levels, in PySCF (18 atoms): 327 s on 8 vCPUs (Intel Xeon)."]}